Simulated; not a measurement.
{"formula": "Au2SnS3", "space_group": "Cmc2_1", "property": "one free layer's structure and bands, and the energy to peel it off the crystal", "method": {"name": "r²SCAN+rVV10, with HSE06 for the gap that is marked so", "program": "dft", "known_error": "In our tests its exfoliation energies lay within the wide scatter of measurements for three crystals and 35% under the one measurement for a fourth, the gaps of 11 monolayers were on average a fifth narrower than tunnelling spectra give on a substrate (which itself narrows them), and the ionisation energies of three dichalcogenides were within 0.15 eV of the usual values on a substrate, so that with the narrow gaps their affinities came out 0.4 to 0.6 eV too large, while wide-gap BN's ionisation energy was 1.5 eV too small. Those tests were all without HSE06."}, "notes": ["Energies are for each Å² that the layer has in the crystal.", "X lies along the layer's a, and Y along its b.", "The layer's other figures leave out spin–orbit coupling.", "The layer was relaxed with about 14 Å of vacuum between its images, keeping its symmetry, and wasn't tested for distortions or unstable vibrations. Its cell is converged to about 0.3% by its stress, with any steps made between relaxations in fixed cells.", "The space group and the ground state are the bulk crystal's, as are the sizes of the errors in the later notes, though their warnings about the method hold for the layer too.", "The remaining notes are on the crystal's structure and ground state.", "The gap in r²SCAN+rVV10 is typically 20 to 30% too narrow, by our tests."], "caution": "Some of these results are doubtful; see the notes after them.", "values": {"exfoliation_energy_meV_per_Å2": 20.0, "exfoliation_energy_meV_per_atom": 87, "layer_band_gap_eV": 1.65, "layer_gap_is_direct": null, "layer_least_direct_gap_eV": 1.65, "layer_least_direct_gap_at": "a point 0.7 of the way from Γ to Y", "layer_band_gap_hse06_eV": 2.33, "layer_band_gap_with_spin_orbit_eV": 1.53, "layer_ionisation_energy_eV": 5.88, "layer_electron_affinity_eV": 4.24, "layer_magnetic_order": "none", "layer_thickness_between_outermost_nuclei_Å": 4.18, "layer_strain_when_freed_percent": {"least": -3.9, "greatest": -0.9}, "layer_spacing_in_the_crystal_Å": 5.75, "shortest_contact_between_layers_Å": 3.48}, "structure": {"free_layer": {"layer_group_in_its_standard_setting": "pb2_1m", "cell": {"a": 6.141, "b": 8.062, "gamma": 90.0}, "columns": ["element", "x", "y", "height_Å"], "atoms": [["Au", 0.0791, 0.9963, -1.829], ["Au", 0.5791, 0.0037, -1.829], ["Au", 0.0791, 0.9963, 1.829], ["Au", 0.5791, 0.0037, 1.829], ["Sn", 0.4179, 0.6495, 0.0], ["Sn", 0.9179, 0.3505, 0.0], ["S", 0.3334, 0.7887, -2.088], ["S", 0.8334, 0.2113, -2.088], ["S", 0.3139, 0.3621, 0.0], ["S", 0.8139, 0.6379, 0.0], ["S", 0.3334, 0.7887, 2.088], ["S", 0.8334, 0.2113, 2.088]], "relaxed_in": "r²SCAN+rVV10"}, "bulk_crystal": {"cell": {"a": 11.494, "b": 8.135, "c": 6.391}, "sites": [["Au", "8b", 0.1495, 0.0057, 0], ["Sn", "4a", 0, 0.3532, 0.3381], ["S", "4a", 0, 0.3658, 0.7202], ["S", "8b", 0.1757, 0.2013, 0.2564]], "relaxed_in": "r²SCAN+rVV10", "starting_structure": "a calculated one from the Alexandria database"}}, "ground_state": {"method": "r²SCAN+rVV10", "program": "dft", "energy_above_hull_meV_per_atom": 94, "magnetic_order": "none"}, "notes_on_the_results": {"notes": ["The layer's gap comes out indirect, with its valence top at Y and its conduction bottom at a point 0.5 of the way from Γ to Y, but by under 0.1 eV, too little for the method to settle.", "In HSE06, by the DFT code, at the same positions and without spin–orbit coupling, the layer's gap is 2.33 eV, direct or nearly so. The crystal's gap in HSE06 is 1.99 eV.", "In the DFT code's r²SCAN+rVV10, the layer's gap is 1.53 eV with spin–orbit coupling and 1.65 eV without.", "The shortest contact between the crystal's layers is Au–S, which may be partly a chemical bond, unlike those in the van der Waals crystals of our tests.", "The remaining notes are on the crystal's structure and ground state.", "The crystal's relaxation moved far from the starting structure.", "Learned potentials relaxed some other structures of this formula and put them higher, and DFT didn't calculate them, so one may still be lower."]}, "run_times": {"this_property": ["r²SCAN+rVV10 single point, 9 runs (12 atoms): from 17 s (8 k-points, cell with vacuum) to 30 s (60 k-points) on 4 vCPUs (AMD EPYC), summing to 3.8 min.", "r²SCAN+rVV10 relaxation in a fixed cell, 6 runs (12 atoms, 12 k-points, cell with vacuum): from 14 s (5 steps) to 17 s (4 steps) on 16 vCPUs (AMD EPYC), summing to 94 s.", "r²SCAN+rVV10 single point with band energies, 4 runs (12 atoms, 12 k-points, cell with vacuum): from 17 s (bands at 16 k-points) to 25 s (bands at 23 k-points) on 16 vCPUs (AMD EPYC), summing to 80 s.", "HSE06 single point with band energies (12 atoms, 12 k-points, bands at 2 k-points, cell with vacuum): 31 s on 32 vCPUs (AMD EPYC).", "HSE06 single point with band energies (12 atoms, 75 k-points, bands at 3 k-points): 49 s on 16 vCPUs (AMD EPYC).", "r²SCAN+rVV10+SOC single point with band energies, 2 runs (12 atoms, 8 k-points, cell with vacuum): 42 s (with a search for the band edges over many further k-points) and 46 s (bands at 15 k-points) on 16 vCPUs (AMD EPYC).", "Together these used 1.9 vCPU-hours."]}}